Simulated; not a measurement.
{"formula": "MgRhPuO6", "space_group": "P-31c", "property": "effective masses", "method": {"name": "r²SCAN without spin–orbit coupling or phonons, as the bare bands' conductivity masses, averaged over each edge's carriers at 300 K", "program": "The DFT code and BoltzTraP2 26.3.1"}, "notes": ["A carrier's mass is the harmonic mean over directions.", "The distance to the next band is the least at one k-point, among the states within 0.1 eV of the edge.", "The moments are held in their order, which a real crystal may have lost at 300 K. Another order, even of nearly the same energy, can halve or double a heavy mass.", "Values are capped at 50 mₑ. A heavier mass is only rough, and the interpolation's noise can make it far too light.", "In reality an actinide's 5f bands are much changed by spin–orbit coupling and by correlation, which are left out, so the figures for any edge that is made of them are only a rough guide.", "Coordinates of k are in the reciprocal axes of the conventional cell.", "The remaining notes are on the crystal's structure and ground state.", "A partly filled 5f shell has several states in r²SCAN, and a calculation can end in one that is up to 0.1 eV per atom above the lowest, with another gap and another ranking of the magnetic orders.", "r²SCAN puts the filled 5f levels of plutonium too high and the empty ones too low, so the real gap may be much wider than r²SCAN's, as it was by 1.5 to 2 eV in our tests of three dioxides.", "r²SCAN can choose the wrong magnetic order, or give one to a crystal that really has none."], "caution": "Some of these results are doubtful; see the notes after them.", "structure": {"cell": {"a": 5.094, "c": 9.292}, "sites": [["Mg", "2b", 0, 0, 0], ["Rh", "2c", "1/3", "2/3", 0.25], ["Pu", "2d", "2/3", "1/3", 0.25], ["O", "12i", 0.0032, 0.3398, 0.1304]], "relaxed_in": "r²SCAN", "starting_structure": "a calculated one from the Alexandria database"}, "values": {"electron_mass_mₑ": 5.9, "electron_masses_by_direction_mₑ": {"in the ab plane": 3.9, "along c": "over 50"}, "electron_density_of_states_mass_mₑ": 13, "effective_density_of_conduction_states_at_300_K_per_cm3": 1.2e+21, "conduction_bottom_at": "L", "distance_to_the_next_conduction_band_of_its_spin_eV": 0.07, "hole_mass_mₑ": 3.2, "hole_masses_by_direction_mₑ": {"in the ab plane": 2.2, "along c": 40}, "hole_density_of_states_mass_mₑ": 5.6, "effective_density_of_valence_states_at_300_K_per_cm3": 3.4e+20, "valence_top_at": "near k = (0.67, −0.33, 0.33)", "distance_to_the_next_valence_band_of_its_spin_eV": 0.11}, "ground_state": {"method": "r²SCAN", "program": "dft", "energy_above_hull_meV_per_atom": 66, "magnetic_order": "antiferromagnetic", "kind_of_order_is_decided_in_this_method": false}, "notes_on_the_results": {"notes": ["Electrons, whose edge lies at L: 3.90 mₑ in the ab plane and 4900 along c, with a harmonic mean of 5.85. Their density-of-states mass, with all bands and valleys, is 13.2 mₑ. At the edge's own wavevector, the next band of its spin lies 0.27 eV higher. Among the states within 0.1 eV of the edge, that vertical distance falls to about 0.07 eV.", "The gap of these bands, 0.86 eV, is well under HSE06's, 1.81, so their edges may be other states than the real ones, or have other shapes.", "The remaining notes are on the crystal's structure and ground state.", "The ground state's moments on plutonium are the spins alone, without the orbital moments that spin–orbit coupling brings. The real moments on plutonium, and their order, may be quite different, or they may vanish.", "The magnetic order is undecided, since the lowest states are too close to rank with confidence."], "on_the_method": {"known_error": "We have no test on magnets or on bands as narrow as its electrons' and holes', whose masses depend strongly on the functional, and whose real carriers often hop as small polarons."}}, "run_times": {"this_property": ["r²SCAN single point with band energies, 5 runs (18 atoms, 256 k-points, spin-polarised): from 56 s (bands at 2 k-points) to 3.6 min (bands at 320 k-points) on 16 vCPUs (Intel Xeon), summing to 10 min.", "BoltzTraP2, band interpolation and Boltzmann transport (18 atoms, 20 bands, 233 irreducible k-points): 8 s on 4 vCPUs (AMD EPYC).", "Together these used 2.7 vCPU-hours."]}}